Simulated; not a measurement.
{"formula": "TlSrBr2Cl", "space_group": "Cmcm", "property": "relaxed structure and formation energy", "method": {"name": "r²SCAN+rVV10", "program": "our DFT code"}, "notes": ["A learned potential took the relaxation's first steps, and DFT finished it. No distortion of lower symmetry was looked for, except any that an order of spins or orbitals brings, so the crystal may be unstable against one.", "The values with spin–orbit coupling rest on a further run, with no atom moved. All the others leave it out. In our tests on six compounds, our DFT code and VASP differed by 0.01 eV per atom on average in the coupling's effect on the formation energy.", "The hull is built from a list of measured and predicted phases of these elements, in the same method. Most of those were relaxed by a learned potential and then loosely by DFT, which in a few left the potential's cell as it was.", "Without spin–orbit coupling, which lowers free atoms of Tl, Pb, Bi and Po, the cohesive energy is too high.", "Our list of phases has no other structure of this formula, so none was compared.", "Without spin–orbit coupling, the gap in r²SCAN+rVV10 of a halide of Tl or Pb is typically about 10% too narrow.", "With spin–orbit coupling a gap in r²SCAN+rVV10 is usually too narrow, so it needn't be nearer the real one than the gap without."], "values": {"formation_energy_eV_per_atom": -1.958, "energy_above_hull_meV_per_atom": 51, "cohesive_energy_eV_per_atom": 3.67, "band_gap_eV": 4.06, "gap_is_direct": false, "least_direct_gap_eV": 4.38, "density_g_per_cm3": 4.89, "volume_Å3_per_atom": 33.1, "magnetic_order": "none", "formation_energy_with_spin_orbit_eV_per_atom": -1.92, "band_gap_with_spin_orbit_eV": 3.81, "least_direct_gap_with_spin_orbit_eV": 4.13, "dimensions_of_bonding": 3, "is_polar": false, "nearest_neighbours_Å": {"Sr–Cl": 2.85, "Sr–Br": 3.04, "Tl–Cl": 3.16}, "neighbours": {"Tl": "2 Cl at 3.16 Å (89° apart) and 6 Br (4 at 3.48 and 2 at 3.51 Å)", "Sr": "2 Cl at 2.85 Å and 4 Br at 3.04 Å [SrCl₂Br₄ octahedron, angles 86 to 94°]", "Br": "2 Sr at 3.04 Å (94° apart) and 3 Tl (2 at 3.48 and 1 at 3.51 Å)", "Cl": "2 Sr at 2.85 Å (135° apart) and 2 Tl at 3.16 Å"}, "lowest_mixture_of_other_formulas": [{"formula": "SrBrCl", "space_group": "Pnma", "share_of_atoms": 0.6, "formation_energy_eV_per_atom": -2.713, "structure_is_from": "our own calculations"}, {"formula": "TlBr", "space_group": "Pm-3m", "share_of_atoms": 0.4, "formation_energy_eV_per_atom": -0.954, "structure_is_from": "the Materials Project"}], "energy_above_that_mixture_meV_per_atom": 51}, "structure": {"cell": {"a": 4.438, "b": 14.143, "c": 10.546}, "sites": [["Tl", "4c", 0, 0.2637, 0.25], ["Sr", "4a", 0, 0, 0], ["Br", "8f", 0, 0.3591, 0.5567], ["Cl", "4c", 0, 0.9228, 0.25]], "relaxed_in": "r²SCAN+rVV10", "before_relaxation": {"source": "a calculated one, made by putting other elements into a structure from the Materials Project or the Crystallography Open Database and relaxing it with the learned potential PET-OMat", "space_group": "Cmcm", "cell": {"a": 4.53, "b": 14.698, "c": 10.716}, "sites": [["Tl", "4c", 0, 0.2693, 0.25], ["Sr", "4a", 0, 0, 0], ["Br", "8f", 0, 0.3633, 0.5543], ["Cl", "4c", 0, 0.9237, 0.25]]}}, "notes_on_the_results": {"notes": ["Through its 6 Br and 2 Cl, Tl shares faces with 2 Tl, edges with 4 Tl and 6 Sr, and corners with 4 Sr. Through its 4 Br and 2 Cl, Sr shares edges with 6 Tl and 2 Sr, and corners with 4 Tl and 2 Sr (Sr–Cl–Sr 135°).", "The formation energy is relative to hcp Tl, fcc Sr (ferromagnetic in r²SCAN+rVV10, unlike the real metal; the moments lower that metal by about 8 meV per Sr atom), solid Br₂ and Cl₂ molecules.", "No moments survive from a start with parallel spins.", "The band gap is indirect, from Γ to the zone-boundary point k = (0, 1, 0). The least direct gap lies at a point near k = (0, 0.83, 0). Here k is in the reciprocal axes of the conventional cell."], "on_the_method": {"known_error": "On compounds with a large volume per atom in our tests, it missed measured formation enthalpies by 0.06 eV per atom and volumes by 1.7% on average. Its competing phases and elements may have used any of our builds. Put on one zero, their energies agreed within 0.13 meV per atom in nine of ten, but about one magnetic run in fifty ended in another state."}}, "run_times": {"relaxation_and_ground_state": ["The learned potential PET-MAD, first guess at the structure, which DFT may not use (10 atoms): 19 s on 4 vCPUs (Intel Xeon).", "Our DFT code, r²SCAN+rVV10 single point, 2 runs (10 atoms): 5 s (24 k-points) and 8 s (45 k-points, spin-polarised) on 4 vCPUs.", "Our DFT code, r²SCAN+rVV10 relaxation, 2 runs (10 atoms): 16 s (45 k-points, 7 steps) and 20 s (144 k-points, 2 steps) on 4 vCPUs (Intel Xeon).", "Our DFT code, r²SCAN+rVV10 single point with band energies, 2 runs (10 atoms, 45 k-points): 5 s (bands at 8 k-points) and 12 s (bands at 52 k-points) on 4 vCPUs (AMD EPYC 9R45).", "Our DFT code, r²SCAN+rVV10 single point with band energies (10 atoms, 45 k-points, bands at 8 k-points): 6 s on 16 vCPUs (AMD EPYC).", "Our DFT code, r²SCAN+rVV10+SOC single point with band energies (10 atoms, 24 k-points, bands at 11 k-points): 25 s on 4 vCPUs (Intel Xeon 6975P-C).", "Our DFT code, r²SCAN+rVV10+SOC single point with band energies (10 atoms, 24 k-points, with a search for the band edges over many further k-points): 8 s on 16 vCPUs (AMD EPYC).", "Together these used 11 vCPU-minutes."]}}